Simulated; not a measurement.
{"formula": "CoInGaO4", "space_group": "Imma", "property": "altermagnetism and spin splitting", "method": {"name": "r²SCAN+U (U = 2.3 eV on Co)", "program": "dft", "known_error": "Its classing of a given order agreed with a second analysis for all 137 antiferromagnets in our tests, so it is as sure as the calculated order and structure."}, "notes": ["These values belong to the calculated collinear order, which may well not be the real one, and another order would have others.", "The remaining notes are on the crystal's structure and ground state.", "In our tests on oxides, the gap in r²SCAN with a U missed measured ones by 0.5 eV on average, and was about as often too wide as too narrow.", "r²SCAN+U can choose the wrong magnetic order, or give one to a crystal that really has none."], "structure": {"cell": {"a": 5.998, "b": 6.188, "c": 8.599}, "sites": [["Co", "4c", 0.25, 0.25, 0.25], ["In", "4a", 0, 0, 0], ["Ga", "4e", 0, 0.25, 0.6299], ["O", "8h", 0, 0.0053, 0.2506], ["O", "8i", 0.2498, 0.25, 0.0022]], "relaxed_in": "r²SCAN+U (U = 2.3 eV on Co)", "starting_structure": "a calculated one from the Alexandria database"}, "values": {"is_altermagnet": false, "largest_spin_moment_within_a_sphere_μB": 2.63, "best_other_order_less_best_altermagnet_meV_per_magnetic_atom": -6.2}, "ground_state": {"method": "r²SCAN+U", "program": "dft", "energy_above_hull_meV_per_atom": 42, "magnetic_order": "antiferromagnetic"}, "notes_on_the_results": {"notes": ["In the calculated order, spins are parallel out to 3.00 Å, and opposed in all of the Co–Co pairs at 5.30 Å and in none at 6.00 Å. The real crystal's pattern can be another.", "It isn't an altermagnet, since a translation takes one spin's atoms to the other's, which makes the two spins' bands the same at every k-point. Of the orders that were searched, the best altermagnet lies 6.2 meV per Co higher. That compares the best order of each sort on the structure and k-points of the search's rougher runs, and so leaves out what each gains by relaxing."]}}